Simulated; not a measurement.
{"material": "amorphous Ta₆₇Ti₁₃Ge₁₂Hf₈ oxide", "nominal_atomic_percent": {"Ge": 3.6, "Hf": 2.4, "O": 70.01, "Ta": 20.09, "Ti": 3.9}, "how_its_cells_were_made": "The learned potential PET-MAD-S 1.6 cooled 6 melts of about 100 atoms (starting temperature 4100 to 4500 K) at 91 to 99 K/ps, with its pressure corrected to DFT's, to 45% of their starting temperature, and then to 300 K in a few ps. VASP, in r²SCAN+rVV10 without spin, then relaxed each glass's atoms and volume at 0 K. Springs kept the hot anions from pairing. So fast a quench leaves more disorder than a real glass has, and the composition may really crystallise or unmix.", "cell": "Number 3 of 6. One cell's values scatter about the glass's.", "atoms_in_the_cell": {"Ge": 4, "Hf": 2, "O": 70, "Ta": 20, "Ti": 4}, "structure": {"method": "A learned potential's quench, last relaxed in r²SCAN+rVV10 by our DFT code.", "cubic_cell_side_angstrom": 11.021, "positions_angstrom": {"Ge": [[10.94, 3.32, 6.58], [2.26, 10.41, 2.74], [4.14, 6.65, 5.66], [4.35, 8.12, 2.67]], "Hf": [[8.67, 9.29, 9.81], [0.29, 9.02, 0.75]], "O": [[6.46, 3.33, 4.82], [4.45, 9.4, 9.86], [5.46, 7.46, 6.58], [8.84, 4.75, 4.93], [1.26, 10.85, 4.13], [1.06, 10.69, 8.44], [10.96, 1.8, 7.43], [3.54, 3.33, 8.44], [1.45, 4.13, 6.84], [2.98, 0.95, 2.15], [5.38, 8.32, 1.3], [9.77, 5.69, 9.73], [4.49, 3.73, 2.53], [2.65, 0.56, 10.42], [7.03, 9.73, 3.41], [5.7, 2.06, 9.49], [7.87, 6.08, 7.6], [8.29, 1.01, 0.86], [7.13, 10.84, 9.83], [1.72, 8.94, 10.45], [4.29, 2.33, 6.12], [9.86, 4.23, 7.7], [5.17, 7.59, 4.15], [6.22, 2.61, 0.84], [5.3, 5.32, 0.8], [6.82, 8.26, 9.6], [7.75, 9.51, 0.82], [8.55, 1.97, 5.92], [7.84, 6.12, 0.52], [8.2, 7.59, 4.88], [10.9, 7.89, 3.91], [2.62, 8.69, 7.77], [8.21, 1.31, 3.4], [0.46, 6.9, 1.28], [3.76, 0.26, 8.02], [1.61, 8.75, 2.38], [10.61, 6.59, 6.17], [1.04, 10.9, 1.35], [10.75, 3.05, 4.85], [0.4, 5.48, 3.9], [3.32, 6.75, 2.22], [6.44, 1.11, 7.23], [2.87, 5.36, 10.36], [0.53, 9.05, 6.17], [7.81, 3.96, 2.55], [9.35, 10.5, 5.26], [9.69, 8.0, 0.02], [1.92, 4.89, 2.2], [3.18, 2.92, 0.63], [0.86, 4.03, 9.41], [9.42, 8.1, 8.36], [6.91, 9.79, 6.16], [5.11, 1.56, 3.54], [0.86, 6.5, 8.28], [9.94, 9.96, 2.57], [5.38, 5.72, 8.94], [2.57, 7.31, 5.08], [3.84, 9.71, 3.17], [4.49, 5.08, 5.04], [9.26, 6.31, 2.54], [3.14, 6.14, 7.19], [10.26, 10.39, 10.4], [0.72, 2.53, 2.1], [9.06, 10.74, 8.07], [10.16, 4.31, 0.64], [2.55, 3.14, 4.24], [0.22, 1.88, 10.37], [9.02, 2.01, 9.35], [5.38, 0.17, 0.94], [7.88, 3.73, 10.44]], "Ta": [[1.54, 7.55, 6.82], [8.0, 0.3, 6.58], [2.36, 4.76, 8.45], [4.7, 1.79, 7.89], [9.76, 6.33, 7.89], [9.61, 6.36, 4.34], [10.63, 0.65, 8.9], [3.46, 4.9, 1.03], [2.73, 10.02, 9.26], [4.48, 3.27, 4.52], [10.07, 3.74, 9.89], [10.85, 9.69, 4.55], [4.68, 1.84, 1.79], [7.36, 1.72, 10.4], [8.16, 3.04, 4.31], [8.27, 10.74, 2.31], [6.34, 6.96, 8.23], [7.02, 4.52, 0.96], [5.89, 9.63, 0.02], [1.63, 1.61, 0.66]], "Ti": [[6.74, 8.62, 4.8], [1.38, 6.76, 2.82], [1.02, 3.64, 3.51], [9.68, 6.22, 0.7]]}}, "density": {"method": "The volume that VASP's r²SCAN+rVV10 gave after the learned potential's quench.", "known_error": "It was 4% from the measured density (root mean square) in 45 oxide glasses and dense films.", "g_per_cm3": 6.92}, "thermal_conductivity": {"method": "Calculated by the harmonic theory of Allen and Feldman, in r²SCAN+rVV10 without spin, by our plane-wave PAW DFT code. That relaxed the cell's atoms again at its volume, to 0.003 eV/Å, and found its force constants by perturbation theory, at 500 eV and Γ. They were interpolated to 4×4×4 wavevectors, with the long-ranged forces of the Born charges. A mode's diffusivity sums its couplings to the others by the heat flux, and we gave that sum's delta function a Gaussian's standard deviation of 1.1 meV, which is four spacings of the lower half of the modes. The modes have Bose–Einstein statistics, and the structure is frozen at every temperature. Anharmonicity, the long free paths of sound waves, any electrons' heat and a film's interfaces are left out.", "known_error": "It usually reads low, and it failed its check on films. For about 55 bulk oxide glasses at room temperature, it gave a median 0.8 of the measured value, and 0.65 to 1.1 for eight in ten. About a quarter of those were measured as diffusivities, which we multiplied by our own heat capacities. For 19 oxide and nitride films the median was 0.8 too, but that range was 0.5 to 1.6, and it predicted the changes between one laboratory's films no better than assuming none. In–Zn and In–Ga–Zn oxides read 0.45 to 0.75, and no oxide of Hf or Zr could be checked. Other temperatures are nearly unchecked, and the cold values can be much lower still, as Si₃N₄'s was at 100 K.", "at_300_k_w_per_m_k": 0.728, "along_x_y_and_z_at_300_k_w_per_m_k": [0.766, 0.728, 0.69], "by_temperature_w_per_m_k": {"100 K": 0.37, "150 K": 0.503, "200 K": 0.601, "250 K": 0.674, "300 K": 0.728, "400 K": 0.8, "500 K": 0.842, "600 K": 0.868}}, "dielectric_response": {"method": "Perturbation theory in r²SCAN+rVV10 by our DFT code, on a shifted 2×2×2 mesh, with the ions' part from the harmonic modes at Γ. One soft mode can dominate that part in a cell.", "known_error": "These weren't themselves checked against measurements. In 356 oxide cells both constants were a median 2% above those of a method in VASP, whose static constant erred by about 25% against measured oxides. That one was 1.6 to 1.8 times too high for five of nine films with much La or Zr, and only 0.4 to 0.6 of the four highest measured constants, those of Nb₂O₅, SrTa₂O₆, LaLuO₃ and a bismuth borate.", "electronic_dielectric_constant": 4.32, "static_dielectric_constant": 18.5, "mean_born_charges_e": {"Ge": 4.09, "Hf": 5.21, "O": -2.48, "Ta": 6.32, "Ti": 5.04}}, "run_times": ["r²SCAN+rVV10 relaxation, perturbation theory with a field and Allen–Feldman sums in our DFT code (100 atoms): 628 s on 16 vCPUs (AMD EPYC)."]}